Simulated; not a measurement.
{"formula": "MoN", "space_group": "P-6m2", "property": "electric field gradients and quadrupole couplings", "method": {"name": "r²SCAN", "program": "dft", "known_error": "In our tests on 74 crystals, 83 quadrupole couplings of various elements lay typically 10% from the measured ones, and within 25% four times in five, though small ones can be far off."}, "notes": ["The gradients are for atoms at rest. Vzz is the tensor's principal value of largest size. A coupling is the size of eQVzz/h, for the isotope's tabulated quadrupole moment Q (Stone, IAEA, INDC(NDS)-0833, 2021)."], "caution": "Some of these results are doubtful; see the notes after them.", "values": {"sites": {"Mo": {"Vzz_1e21_V_per_m2": 5.82, "asymmetry": 0.0, "isotope": "95Mo", "quadrupole_coupling_size_MHz": 3.1, "highest_NQR_line_MHz": 0.929}, "N": {"Vzz_1e21_V_per_m2": 0.09, "asymmetry": 0.0, "Vzz_axis": "along c", "isotope": "14N", "quadrupole_coupling_size_MHz": 0.046, "highest_NQR_line_MHz": 0.035}}}, "structure": {"cell": {"a": 2.862, "c": 2.84}, "sites": [["Mo", "1a", 0, 0, 0], ["N", "1d", "1/3", "2/3", 0.5]], "relaxed_in": "r²SCAN", "starting_structure": "a calculated one from the Open Quantum Materials Database"}, "ground_state": {"method": "r²SCAN", "program": "dft", "energy_above_hull_meV_per_atom": 140, "magnetic_order": "none"}, "notes_on_the_results": {"notes": ["By Löwdin's projections, N's p orbital along the axis of Vzz holds 1.38 electrons, and the two across it 1.37 each on average. These counts move charge from anions to cations, so they compare only between sites with like neighbours, and to about 0.03 electron. So small an imbalance says little about the gradient.", "At Mo, a coarser mesh of k-points may change the gradient by up to a quarter, or by 0.04 × 10²¹ V/m² where it is small.", "The remaining notes are on the crystal's structure and ground state.", "Another structure of this formula, a measured one (COD 1532798) in space group P6_3mc, lies 107 meV per atom below the crystal."]}, "run_times": {"this_property": ["r²SCAN single point with electric field gradients, 2 runs (2 atoms): 8 s (22,736 k-points) and 17 s (39×39×39 k-mesh) on 4 vCPUs (AMD EPYC).", "r²SCAN single point (2 atoms, 23×23×23 k-mesh): 6 s on 4 vCPUs (AMD EPYC).", "Together these used 2.1 vCPU-minutes."]}}